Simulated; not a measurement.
{"material": "amorphous Be₂Ta₂O₇ on 4H-SiC", "family": "amorphous insulators on GaN and silicon carbide", "design": {"channel": "4H-SiC", "host": "Be", "guest": "Ta", "share": 0.5, "nitrogen": 0}, "what": "one periodic stack of amorphous Be₂Ta₂O₇ and 4H-SiC(0001), with two interfaces", "formula": "Be20Ta20C120H24O82Si120", "method": "Quenched from the melt with the learned potential PET-MAD, and partly relaxed in r²SCAN with the channel's inner planes held. The barriers use this stack's line-up, HSE06 edges for the channel, and dielectric-dependent PBE0 edges for the vibrating glass. The channel is two mirrored halves, whose backs are capped with hydrogen and face each other across a gap.", "check_against_measurements": {"summary": "Barriers for holes were compared with 18 photoemission values from three groups, mostly of simple oxides on GaN. A change of insulator within one group's values was 0.63 eV off, against 1.03 eV for predicting no change, but among the metal oxides alone it was hardly better than predicting no change. Barriers for electrons failed the same check (1.6 eV off, no better than no change), and oxynitrides, the interface's own dipole and the other properties are unchecked.", "properties": {"barrier for holes": {"bar": "missed, with an error in a change of 0.63 eV, where 0.5 was allowed and predicting no change gives 1.03", "least_change_taken_as_resolved": "0.65 eV"}}, "failed": {"barrier for electrons": "an error in a change of 1.63 eV, against a bar of 0.50 and 1.60 for predicting no change"}}, "known_limit": "Against 12 measured cases on GaN and SiC, ten of this method's conduction edges were within about 0.8 eV, as often high as low. MgO's was about 3 eV too low, and that of an oxide of Al and Ti 1.5 eV too high. So a change in the barrier for electrons between insulators was no better than predicting none.", "caveats": ["By our own rule, a cell is partly crystallised if its cations' strongest Bragg peak is over half a perfect crystal's. Glassy ones have 0.15 to 0.4 of it, and some lie between.", "The hybrid's gaps of these glasses can miss those of real films by about 2 eV either way. Silica's is 9.9 eV against a measured 8.9 (Afanas'ev and Stesmans, 2000), and MgO's barriers on GaN are 2.3 eV for holes and 0.1 for electrons, against a measured 1.2 and 2.8 (Supardan and colleagues, 2019)."], "quench_ps": 14.1, "partly_crystallised": false, "strongest_bragg_peak_of_the_cations": 0.168, "barriers_ev": {"electrons": 0.627, "holes": 2.434}, "r2scan_gap_at_one_k_point_ev": 2.517, "largest_force_left_ev_angstrom": 0.037, "structure_from_learned_potential": {"lattice_angstrom": [[9.228, 5.328, 0.0], [-9.228, 5.328, 0.0], [0.0, 0.0, 46.384]], "sites_fractional": [["Si", 0.9983, 0.5059, 0.5901], ["Si", 0.1686, 0.8417, 0.59], ["Si", 0.0002, 0.0021, 0.5901], ["Si", 0.1649, 0.3362, 0.5892], ["Si", 0.3312, 0.6666, 0.59], ["Si", 0.3385, 0.1717, 0.5899], ["Si", 0.493, 0.4988, 0.5917], ["Si", 0.663, 0.8402, 0.5928], ["Si", 0.4972, 0.0042, 0.5915], ["Si", 0.6699, 0.3421, 0.5906], ["Si", 0.8372, 0.6747, 0.591], ["Si", 0.8398, 0.1731, 0.5917], ["C", 0.167, 0.672, 0.5776], ["C", 0.335, 0.005, 0.5761], ["C", 0.1681, 0.1696, 0.5774], ["C", 0.3322, 0.5015, 0.5762], ["C", 0.498, 0.837, 0.5778], ["C", 0.502, 0.3389, 0.5769], ["C", 0.6641, 0.6702, 0.5801], ["C", 0.8321, 0.0019, 0.5779], ["C", 0.6686, 0.1709, 0.5791], ["C", 0.8334, 0.5066, 0.5765], ["C", 0.0007, 0.8372, 0.5764], ["C", 0.0006, 0.3393, 0.5765], ["Si", 0.1667, 0.6675, 0.5366], ["Si", 0.3338, 0.0007, 0.5361], ["Si", 0.1669, 0.1669, 0.5365], ["Si", 0.3333, 0.5001, 0.5361], ["Si", 0.4998, 0.8341, 0.5369], ["Si", 0.5004, 0.3345, 0.5364], ["Si", 0.666, 0.6673, 0.5376], ["Si", 0.8326, 0.9999, 0.537], ["Si", 0.667, 0.1673, 0.5373], ["Si", 0.8332, 0.5011, 0.5363], ["Si", 1.0, 0.8337, 0.5362], ["Si", 0.9999, 0.3343, 0.5363], ["C", 0.1667, 0.5, 0.5231], ["C", 0.3333, 0.8333, 0.5231], ["C", 0.1667, 1.0, 0.5231], ["C", 0.3333, 0.3333, 0.5231], ["C", 0.5, 0.6667, 0.5231], ["C", 0.5, 0.1667, 0.5231], ["C", 0.6667, 0.5, 0.5231], ["C", 0.8333, 0.8333, 0.5231], ["C", 0.6667, 1.0, 0.5231], ["C", 0.8333, 0.3333, 0.5231], ["C", 0.0, 0.6667, 0.5231], ["C", 0.0, 0.1667, 0.5231], ["Si", 0.1667, 0.5, 0.4822], ["Si", 0.3333, 0.8333, 0.4822], ["Si", 0.1667, 1.0, 0.4822], ["Si", 0.3333, 0.3333, 0.4822], ["Si", 0.5, 0.6667, 0.4822], ["Si", 0.5, 0.1667, 0.4822], ["Si", 0.6667, 0.5, 0.4822], ["Si", 0.8333, 0.8333, 0.4822], ["Si", 0.6667, 1.0, 0.4822], ["Si", 0.8333, 0.3333, 0.4822], ["Si", 0.0, 0.6667, 0.4822], ["Si", 0.0, 0.1667, 0.4822], ["C", 0.1667, 0.6667, 0.4687], ["C", 0.3333, 0.0, 0.4687], ["C", 0.1667, 0.1667, 0.4687], ["C", 0.3333, 0.5, 0.4687], ["C", 0.5, 0.8333, 0.4687], ["C", 0.5, 0.3333, 0.4687], ["C", 0.6667, 0.6667, 0.4687], ["C", 0.8333, 0.0, 0.4687], ["C", 0.6667, 0.1667, 0.4687], ["C", 0.8333, 0.5, 0.4687], ["C", 0.0, 0.8333, 0.4687], ["C", 0.0, 0.3333, 0.4687], ["Si", 0.1667, 0.6667, 0.428], ["Si", 0.3333, 0.0, 0.428], ["Si", 0.1667, 0.1667, 0.428], ["Si", 0.3333, 0.5, 0.428], ["Si", 0.5, 0.8333, 0.428], ["Si", 0.5, 0.3333, 0.428], ["Si", 0.6667, 0.6667, 0.428], ["Si", 0.8333, 0.0, 0.428], ["Si", 0.6667, 0.1667, 0.428], ["Si", 0.8333, 0.5, 0.428], ["Si", 0.0, 0.8333, 0.428], ["Si", 0.0, 0.3333, 0.428], ["C", 1.0, 0.5, 0.4145], ["C", 0.1667, 0.8333, 0.4145], ["C", 0.0, 0.0, 0.4145], ["C", 0.1667, 0.3333, 0.4145], ["C", 0.3333, 0.6667, 0.4145], ["C", 0.3333, 0.1667, 0.4145], ["C", 0.5, 0.5, 0.4145], ["C", 0.6667, 0.8333, 0.4145], ["C", 0.5, 1.0, 0.4145], ["C", 0.6667, 0.3333, 0.4145], ["C", 0.8333, 0.6667, 0.4145], ["C", 0.8333, 0.1667, 0.4145], ["Si", 1.0, 0.5, 0.3737], ["Si", 0.1667, 0.8333, 0.3737], ["Si", 0.0, 0.0, 0.3737], ["Si", 0.1667, 0.3333, 0.3737], ["Si", 0.3333, 0.6667, 0.3737], ["Si", 0.3333, 0.1667, 0.3737], ["Si", 0.5, 0.5, 0.3737], ["Si", 0.6667, 0.8333, 0.3737], ["Si", 0.5, 1.0, 0.3737], ["Si", 0.6667, 0.3333, 0.3737], ["Si", 0.8333, 0.6667, 0.3737], ["Si", 0.8333, 0.1667, 0.3737], ["C", 0.1667, 0.6667, 0.3601], ["C", 0.3333, 0.0, 0.3601], ["C", 0.1667, 0.1667, 0.3601], ["C", 0.3333, 0.5, 0.3601], ["C", 0.5, 0.8333, 0.3601], ["C", 0.5, 0.3333, 0.3601], ["C", 0.6667, 0.6667, 0.3601], ["C", 0.8333, 0.0, 0.3601], ["C", 0.6667, 0.1667, 0.3601], ["C", 0.8333, 0.5, 0.3601], ["C", 0.0, 0.8333, 0.3601], ["C", 0.0, 0.3333, 0.3601], ["H", 0.1667, 0.6667, 0.337], ["H", 0.3333, 0.0, 0.337], ["H", 0.1667, 0.1667, 0.337], ["H", 0.3333, 0.5, 0.337], ["H", 0.5, 0.8333, 0.337], ["H", 0.5, 0.3333, 0.337], ["H", 0.6667, 0.6667, 0.337], ["H", 0.8333, 0.0, 0.337], ["H", 0.6667, 0.1667, 0.337], ["H", 0.8333, 0.5, 0.337], ["H", 0.0, 0.8333, 0.337], ["H", 0.0, 0.3333, 0.337], ["Si", 0.999, 0.5044, 0.9979], ["Si", 0.163, 0.8357, 0.9995], ["Si", 0.999, 0.0041, 0.0011], ["Si", 0.1735, 0.3385, 0.9975], ["Si", 0.3316, 0.6672, 0.0008], ["Si", 0.3326, 0.1705, 0.0001], ["Si", 0.5037, 0.5042, 0.0004], ["Si", 0.669, 0.8356, 0.0008], ["Si", 0.4992, 0.9994, 0.0008], ["Si", 0.6634, 0.3271, 0.9989], ["Si", 0.8317, 0.6664, 0.0001], ["Si", 0.83, 0.1661, 0.0001], ["C", 0.1655, 0.6695, 0.0133], ["C", 0.3318, 0.0017, 0.0128], ["C", 0.167, 0.1709, 0.0134], ["C", 0.3348, 0.5013, 0.0134], ["C", 0.5001, 0.833, 0.0135], ["C", 0.5008, 0.3351, 0.013], ["C", 0.6682, 0.6692, 0.0142], ["C", 0.8326, 0.0024, 0.0144], ["C", 0.6657, 0.1655, 0.0145], ["C", 0.8303, 0.4981, 0.0127], ["C", 0.9974, 0.8349, 0.0137], ["C", 0.0023, 0.336, 0.0108], ["Si", 0.1661, 0.6671, 0.0539], ["Si", 0.3328, 0.0002, 0.054], ["Si", 0.1668, 0.168, 0.0541], ["Si", 0.3331, 0.4996, 0.0541], ["Si", 0.5001, 0.8332, 0.0543], ["Si", 0.5005, 0.3337, 0.054], ["Si", 0.6671, 0.667, 0.0545], ["Si", 0.833, 0.0004, 0.0547], ["Si", 0.6668, 0.1667, 0.0545], ["Si", 0.8327, 0.4994, 0.0537], ["Si", 0.9994, 0.8333, 0.0543], ["Si", 0.0009, 0.3341, 0.0531], ["C", 0.1667, 0.5, 0.0677], ["C", 0.3333, 0.8333, 0.0677], ["C", 0.1667, 1.0, 0.0677], ["C", 0.3333, 0.3333, 0.0677], ["C", 0.5, 0.6667, 0.0677], ["C", 0.5, 0.1667, 0.0677], ["C", 0.6667, 0.5, 0.0677], ["C", 0.8333, 0.8333, 0.0677], ["C", 0.6667, 1.0, 0.0677], ["C", 0.8333, 0.3333, 0.0677], ["C", 0.0, 0.6667, 0.0677], ["C", 0.0, 0.1667, 0.0677], ["Si", 0.1667, 0.5, 0.1086], ["Si", 0.3333, 0.8333, 0.1086], ["Si", 0.1667, 1.0, 0.1086], ["Si", 0.3333, 0.3333, 0.1086], ["Si", 0.5, 0.6667, 0.1086], ["Si", 0.5, 0.1667, 0.1086], ["Si", 0.6667, 0.5, 0.1086], ["Si", 0.8333, 0.8333, 0.1086], ["Si", 0.6667, 1.0, 0.1086], ["Si", 0.8333, 0.3333, 0.1086], ["Si", 0.0, 0.6667, 0.1086], ["Si", 0.0, 0.1667, 0.1086], ["C", 0.1667, 0.6667, 0.1222], ["C", 0.3333, 0.0, 0.1222], ["C", 0.1667, 0.1667, 0.1222], ["C", 0.3333, 0.5, 0.1222], ["C", 0.5, 0.8333, 0.1222], ["C", 0.5, 0.3333, 0.1222], ["C", 0.6667, 0.6667, 0.1222], ["C", 0.8333, 0.0, 0.1222], ["C", 0.6667, 0.1667, 0.1222], ["C", 0.8333, 0.5, 0.1222], ["C", 0.0, 0.8333, 0.1222], ["C", 0.0, 0.3333, 0.1222], ["Si", 0.1667, 0.6667, 0.1629], ["Si", 0.3333, 0.0, 0.1629], ["Si", 0.1667, 0.1667, 0.1629], ["Si", 0.3333, 0.5, 0.1629], ["Si", 0.5, 0.8333, 0.1629], ["Si", 0.5, 0.3333, 0.1629], ["Si", 0.6667, 0.6667, 0.1629], ["Si", 0.8333, 0.0, 0.1629], ["Si", 0.6667, 0.1667, 0.1629], ["Si", 0.8333, 0.5, 0.1629], ["Si", 0.0, 0.8333, 0.1629], ["Si", 0.0, 0.3333, 0.1629], ["C", 1.0, 0.5, 0.1763], ["C", 0.1667, 0.8333, 0.1763], ["C", 0.0, 0.0, 0.1763], ["C", 0.1667, 0.3333, 0.1763], ["C", 0.3333, 0.6667, 0.1763], ["C", 0.3333, 0.1667, 0.1763], ["C", 0.5, 0.5, 0.1763], ["C", 0.6667, 0.8333, 0.1763], ["C", 0.5, 1.0, 0.1763], ["C", 0.6667, 0.3333, 0.1763], ["C", 0.8333, 0.6667, 0.1763], ["C", 0.8333, 0.1667, 0.1763], ["Si", 1.0, 0.5, 0.2171], ["Si", 0.1667, 0.8333, 0.2171], ["Si", 0.0, 0.0, 0.2171], ["Si", 0.1667, 0.3333, 0.2171], ["Si", 0.3333, 0.6667, 0.2171], ["Si", 0.3333, 0.1667, 0.2171], ["Si", 0.5, 0.5, 0.2171], ["Si", 0.6667, 0.8333, 0.2171], ["Si", 0.5, 1.0, 0.2171], ["Si", 0.6667, 0.3333, 0.2171], ["Si", 0.8333, 0.6667, 0.2171], ["Si", 0.8333, 0.1667, 0.2171], ["C", 0.1667, 0.6667, 0.2307], ["C", 0.3333, 0.0, 0.2307], ["C", 0.1667, 0.1667, 0.2307], ["C", 0.3333, 0.5, 0.2307], ["C", 0.5, 0.8333, 0.2307], ["C", 0.5, 0.3333, 0.2307], ["C", 0.6667, 0.6667, 0.2307], ["C", 0.8333, 0.0, 0.2307], ["C", 0.6667, 0.1667, 0.2307], ["C", 0.8333, 0.5, 0.2307], ["C", 0.0, 0.8333, 0.2307], ["C", 0.0, 0.3333, 0.2307], ["H", 0.1667, 0.6667, 0.2538], ["H", 0.3333, 0.0, 0.2538], ["H", 0.1667, 0.1667, 0.2538], ["H", 0.3333, 0.5, 0.2538], ["H", 0.5, 0.8333, 0.2538], ["H", 0.5, 0.3333, 0.2538], ["H", 0.6667, 0.6667, 0.2538], ["H", 0.8333, 0.0, 0.2538], ["H", 0.6667, 0.1667, 0.2538], ["H", 0.8333, 0.5, 0.2538], ["H", 0.0, 0.8333, 0.2538], ["H", 0.0, 0.3333, 0.2538], ["O", 0.9545, 0.0427, 0.809], ["O", 0.9836, 0.5145, 0.6249], ["Ta", 0.4995, 0.7548, 0.8274], ["O", 0.5059, 0.1499, 0.7877], ["O", 0.967, 0.9675, 0.683], ["Ta", 0.2198, 0.5671, 0.7477], ["Be", 0.1186, 0.8768, 0.9336], ["O", 0.8092, 0.841, 0.9188], ["O", 0.6972, 0.8457, 0.8303], ["O", 0.4586, 0.2146, 0.7328], ["Ta", 0.6252, 0.1352, 0.937], ["O", 0.9811, 0.7063, 0.6735], ["O", 0.9728, 0.45, 0.8295], ["O", 0.3779, 0.035, 0.8316], ["Ta", 0.8591, 0.534, 0.6537], ["Ta", 0.8529, 0.0138, 0.9375], ["Be", 0.0606, 0.2931, 0.899], ["Be", 0.4107, 0.9843, 0.8014], ["O", 0.809, 0.1461, 0.9646], ["O", 0.3651, 0.1719, 0.6251], ["O", 0.1626, 0.3386, 0.6249], ["O", 0.5243, 0.5249, 0.9653], ["O", 0.0269, 0.2013, 0.7641], ["O", 0.3243, 0.1813, 0.9651], ["O", 0.7011, 0.3823, 0.8153], ["O", 0.5451, 0.1974, 0.8646], ["Be", 0.144, 0.7203, 0.8999], ["O", 0.6768, 0.4874, 0.6713], ["Ta", 0.3036, 0.5564, 0.9307], ["O", 0.8752, 0.1134, 0.7186], ["O", 0.5306, 0.4147, 0.8538], ["O", 0.689, 0.1152, 0.672], ["Ta", 0.317, 0.1477, 0.7041], ["O", 0.9935, 0.8573, 0.7706], ["Be", 0.8465, 0.3672, 0.8889], ["O", 0.646, 0.8548, 0.6283], ["O", 0.2191, 0.6315, 0.9084], ["O", 0.649, 0.2916, 0.9644], ["O", 0.4771, 0.0004, 0.6268], ["O", 0.018, 0.1537, 0.917], ["O", 0.2592, 0.5169, 0.6692], ["Be", 0.2948, 0.6629, 0.6569], ["O", 0.3549, 0.3233, 0.6791], ["Ta", 0.3371, 0.4617, 0.8011], ["Be", 0.0485, 0.1961, 0.7965], ["Be", 0.5161, 0.8442, 0.7204], ["O", 0.0918, 0.646, 0.743], ["O", 0.7504, 0.1471, 0.7724], ["O", 0.7155, 0.0433, 0.9172], ["O", 0.0211, 0.2473, 0.6757], ["Ta", 0.6706, 0.6659, 0.9383], ["O", 0.6869, 0.553, 0.9102], ["O", 0.6764, 0.3698, 0.6258], ["Ta", 0.5997, 0.3794, 0.8879], ["Ta", 0.5697, 0.9171, 0.6595], ["O", 0.9615, 0.3251, 0.8806], ["O", 0.3568, 0.5616, 0.8382], ["O", 0.3265, 0.6576, 0.9658], ["Be", 0.3031, 0.4793, 0.6389], ["O", 0.8705, 0.1834, 0.6258], ["O", 0.0333, 0.7235, 0.9197], ["O", 0.4667, 0.0417, 0.9106], ["O", 0.5294, 0.9867, 0.7331], ["Be", 0.1496, 0.2851, 0.742], ["Ta", 0.5131, 0.2607, 0.8254], ["Be", 0.8328, 0.4507, 0.836], ["Ta", 0.2418, 0.2118, 0.9313], ["O", 0.7903, 0.9419, 0.7688], ["O", 0.2052, 0.5726, 0.7892], ["O", 0.3254, 0.6376, 0.6246], ["O", 0.8304, 0.6649, 0.964], ["O", 0.1801, 0.8705, 0.6249], ["O", 0.1614, 0.1814, 0.7175], ["O", 0.2269, 0.3776, 0.9076], ["Ta", 0.4053, 0.977, 0.8714], ["O", 0.504, 0.9981, 0.9658], ["O", 0.5271, 0.9215, 0.8048], ["O", 0.3902, 0.3198, 0.806], ["O", 0.485, 0.1838, 0.6768], ["O", 0.4199, 0.2914, 0.9106], ["O", 0.7478, 0.2907, 0.7255], ["Be", 0.9949, 0.6585, 0.9506], ["O", 0.172, 0.0253, 0.9198], ["O", 0.6882, 0.838, 0.9653], ["O", 0.3722, 0.8173, 0.6675], ["O", 0.6039, 0.85, 0.6932], ["Be", 0.9378, 0.3084, 0.847], ["O", 0.4951, 0.648, 0.7923], ["Ta", 0.1388, 0.8356, 0.7549], ["O", 0.4967, 0.6508, 0.9194], ["Be", 0.8655, 0.0988, 0.7531], ["O", 0.9935, 0.0197, 0.9661], ["O", 0.2833, 0.4198, 0.7597], ["O", 0.1296, 0.3374, 0.8141], ["Be", 0.3269, 0.0087, 0.6395], ["O", 0.4549, 0.4708, 0.6271], ["O", 0.7999, 0.4525, 0.8684], ["Be", 0.9196, 0.9363, 0.7824], ["Ta", 0.5022, 0.3371, 0.6551], ["O", 0.2026, 0.3532, 0.9614], ["O", 0.4715, 0.8536, 0.8608], ["O", 0.3859, 0.7055, 0.7323], ["Be", 0.0915, 0.4641, 0.8108], ["O", 0.8176, 0.1682, 0.8325], ["O", 0.2289, 0.0082, 0.6684], ["O", 0.0051, 0.9975, 0.6252], ["O", 0.1362, 0.8275, 0.9648], ["Be", 0.0137, 0.2457, 0.6417], ["Ta", 0.7551, 0.023, 0.8057], ["Be", 0.0053, 0.1104, 0.6999], ["O", 0.1182, 0.4093, 0.7207], ["Be", 0.1539, 0.3972, 0.6884], ["O", 0.7189, 0.3033, 0.9109], ["Ta", 0.8351, 0.2399, 0.6961], ["Ta", 0.0322, 0.8908, 0.6562], ["O", 0.9982, 0.5261, 0.9635], ["Ta", 0.5955, 0.1581, 0.751], ["O", 0.2164, 0.8445, 0.8776], ["O", 0.2797, 0.8868, 0.7813], ["O", 0.8613, 0.6918, 0.6264], ["O", 0.9092, 0.423, 0.6778], ["O", 0.2148, 0.9577, 0.7235]]}, "structure_after_r2scan": {"lattice_angstrom": [[9.228, 5.328, 0.0], [-9.228, 5.328, 0.0], [0.0, 0.0, 46.384]], "sites_fractional": [["Si", 0.998, 0.5018, 0.5901], ["Si", 0.1685, 0.8377, 0.5896], ["Si", 0.0002, 0.9986, 0.5903], ["Si", 0.1644, 0.3323, 0.5891], ["Si", 0.3308, 0.6629, 0.5903], ["Si", 0.338, 0.1681, 0.59], ["Si", 0.4932, 0.4953, 0.5917], ["Si", 0.6633, 0.8362, 0.5924], ["Si", 0.4971, 0.0, 0.5917], ["Si", 0.6696, 0.3384, 0.5907], ["Si", 0.8375, 0.6712, 0.5912], ["Si", 0.8396, 0.1693, 0.592], ["C", 0.1669, 0.6684, 0.5777], ["C", 0.3351, 0.0019, 0.5762], ["C", 0.168, 0.1664, 0.5775], ["C", 0.3322, 0.4985, 0.5764], ["C", 0.4976, 0.8333, 0.5779], ["C", 0.5018, 0.3356, 0.5771], ["C", 0.6645, 0.6669, 0.5803], ["C", 0.8323, 0.999, 0.578], ["C", 0.6684, 0.1678, 0.5794], ["C", 0.8333, 0.5034, 0.5767], ["C", 0.0005, 0.8341, 0.5764], ["C", 0.0002, 0.336, 0.5766], ["Si", 0.1667, 0.6669, 0.5366], ["Si", 0.3339, 0.0003, 0.5361], ["Si", 0.1669, 0.1662, 0.5365], ["Si", 0.3333, 0.4996, 0.5362], ["Si", 0.4996, 0.8335, 0.5369], ["Si", 0.5003, 0.3339, 0.5365], ["Si", 0.6661, 0.6666, 0.5375], ["Si", 0.8327, 0.9995, 0.537], ["Si", 0.6671, 0.1667, 0.5374], ["Si", 0.8332, 0.5007, 0.5364], ["Si", 0.9999, 0.8332, 0.5362], ["Si", 0.9997, 0.3338, 0.5364], ["C", 0.1667, 0.5, 0.5231], ["C", 0.3333, 0.8333, 0.5231], ["C", 0.1667, 1.0, 0.5231], ["C", 0.3333, 0.3333, 0.5231], ["C", 0.5, 0.6667, 0.5231], ["C", 0.5, 0.1667, 0.5231], ["C", 0.6667, 0.5, 0.5231], ["C", 0.8333, 0.8333, 0.5231], ["C", 0.6667, 1.0, 0.5231], ["C", 0.8333, 0.3333, 0.5231], ["C", 0.0, 0.6667, 0.5231], ["C", 0.0, 0.1667, 0.5231], ["Si", 0.1667, 0.5, 0.4822], ["Si", 0.3333, 0.8333, 0.4822], ["Si", 0.1667, 1.0, 0.4822], ["Si", 0.3333, 0.3333, 0.4822], ["Si", 0.5, 0.6667, 0.4822], ["Si", 0.5, 0.1667, 0.4822], ["Si", 0.6667, 0.5, 0.4822], ["Si", 0.8333, 0.8333, 0.4822], ["Si", 0.6667, 1.0, 0.4822], ["Si", 0.8333, 0.3333, 0.4822], ["Si", 0.0, 0.6667, 0.4822], ["Si", 0.0, 0.1667, 0.4822], ["C", 0.1667, 0.6667, 0.4687], ["C", 0.3333, 0.0, 0.4687], ["C", 0.1667, 0.1667, 0.4687], ["C", 0.3333, 0.5, 0.4687], ["C", 0.5, 0.8333, 0.4687], ["C", 0.5, 0.3333, 0.4687], ["C", 0.6667, 0.6667, 0.4687], ["C", 0.8333, 0.0, 0.4687], ["C", 0.6667, 0.1667, 0.4687], ["C", 0.8333, 0.5, 0.4687], ["C", 0.0, 0.8333, 0.4687], ["C", 0.0, 0.3333, 0.4687], ["Si", 0.1667, 0.6667, 0.428], ["Si", 0.3333, 0.0, 0.428], ["Si", 0.1667, 0.1667, 0.428], ["Si", 0.3333, 0.5, 0.428], ["Si", 0.5, 0.8333, 0.428], ["Si", 0.5, 0.3333, 0.428], ["Si", 0.6667, 0.6667, 0.428], ["Si", 0.8333, 0.0, 0.428], ["Si", 0.6667, 0.1667, 0.428], ["Si", 0.8333, 0.5, 0.428], ["Si", 0.0, 0.8333, 0.428], ["Si", 0.0, 0.3333, 0.428], ["C", 1.0, 0.5, 0.4145], ["C", 0.1667, 0.8333, 0.4145], ["C", 0.0, 0.0, 0.4145], ["C", 0.1667, 0.3333, 0.4145], ["C", 0.3333, 0.6667, 0.4145], ["C", 0.3333, 0.1667, 0.4145], ["C", 0.5, 0.5, 0.4145], ["C", 0.6667, 0.8333, 0.4145], ["C", 0.5, 1.0, 0.4145], ["C", 0.6667, 0.3333, 0.4145], ["C", 0.8333, 0.6667, 0.4145], ["C", 0.8333, 0.1667, 0.4145], ["Si", 1.0, 0.5, 0.3737], ["Si", 0.1667, 0.8333, 0.3737], ["Si", 0.0, 0.0, 0.3737], ["Si", 0.1667, 0.3333, 0.3737], ["Si", 0.3333, 0.6667, 0.3737], ["Si", 0.3333, 0.1667, 0.3737], ["Si", 0.5, 0.5, 0.3737], ["Si", 0.6667, 0.8333, 0.3737], ["Si", 0.5, 1.0, 0.3737], ["Si", 0.6667, 0.3333, 0.3737], ["Si", 0.8333, 0.6667, 0.3737], ["Si", 0.8333, 0.1667, 0.3737], ["C", 0.1667, 0.6667, 0.3601], ["C", 0.3333, 0.0, 0.3601], ["C", 0.1667, 0.1667, 0.3601], ["C", 0.3333, 0.5, 0.3601], ["C", 0.5, 0.8333, 0.3601], ["C", 0.5, 0.3333, 0.3601], ["C", 0.6667, 0.6667, 0.3601], ["C", 0.8333, 0.0, 0.3601], ["C", 0.6667, 0.1667, 0.3601], ["C", 0.8333, 0.5, 0.3601], ["C", 0.0, 0.8333, 0.3601], ["C", 0.0, 0.3333, 0.3601], ["H", 0.1667, 0.6667, 0.337], ["H", 0.3333, 0.0, 0.337], ["H", 0.1667, 0.1667, 0.337], ["H", 0.3333, 0.5, 0.337], ["H", 0.5, 0.8333, 0.337], ["H", 0.5, 0.3333, 0.337], ["H", 0.6667, 0.6667, 0.337], ["H", 0.8333, 0.0, 0.337], ["H", 0.6667, 0.1667, 0.337], ["H", 0.8333, 0.5, 0.337], ["H", 0.0, 0.8333, 0.337], ["H", 0.0, 0.3333, 0.337], ["Si", 0.9983, 0.5015, 0.9982], ["Si", 0.1626, 0.8325, 0.9997], ["Si", 0.9993, 0.0014, 0.0014], ["Si", 0.1729, 0.336, 0.9978], ["Si", 0.3314, 0.6645, 0.0009], ["Si", 0.3323, 0.1678, 0.0004], ["Si", 0.5033, 0.5013, 0.0006], ["Si", 0.6689, 0.8324, 0.0007], ["Si", 0.4986, 0.9967, 0.0011], ["Si", 0.6635, 0.3243, 0.999], ["Si", 0.8311, 0.6634, 0.0002], ["Si", 0.8297, 0.1629, 0.0003], ["C", 0.1657, 0.6669, 0.0134], ["C", 0.3315, 0.9994, 0.0128], ["C", 0.1669, 0.1685, 0.0135], ["C", 0.3347, 0.4992, 0.0135], ["C", 0.5001, 0.8306, 0.0134], ["C", 0.5008, 0.3326, 0.013], ["C", 0.6678, 0.6666, 0.0142], ["C", 0.8325, 0.9997, 0.0144], ["C", 0.6657, 0.1631, 0.0145], ["C", 0.8298, 0.4956, 0.0128], ["C", 0.9971, 0.8324, 0.0137], ["C", 0.0015, 0.3333, 0.0107], ["Si", 0.1661, 0.6667, 0.0539], ["Si", 0.3326, 0.9997, 0.054], ["Si", 0.1667, 0.1676, 0.0542], ["Si", 0.3332, 0.4992, 0.0542], ["Si", 0.5002, 0.8327, 0.0543], ["Si", 0.5005, 0.3333, 0.054], ["Si", 0.6671, 0.6667, 0.0545], ["Si", 0.8328, 0.9998, 0.0546], ["Si", 0.6667, 0.1663, 0.0545], ["Si", 0.8324, 0.4988, 0.0537], ["Si", 0.9992, 0.8328, 0.0543], ["Si", 0.0006, 0.3335, 0.0531], ["C", 0.1667, 0.5, 0.0677], ["C", 0.3333, 0.8333, 0.0677], ["C", 0.1667, 1.0, 0.0677], ["C", 0.3333, 0.3333, 0.0677], ["C", 0.5, 0.6667, 0.0677], ["C", 0.5, 0.1667, 0.0677], ["C", 0.6667, 0.5, 0.0677], ["C", 0.8333, 0.8333, 0.0677], ["C", 0.6667, 1.0, 0.0677], ["C", 0.8333, 0.3333, 0.0677], ["C", 0.0, 0.6667, 0.0677], ["C", 0.0, 0.1667, 0.0677], ["Si", 0.1667, 0.5, 0.1086], ["Si", 0.3333, 0.8333, 0.1086], ["Si", 0.1667, 1.0, 0.1086], ["Si", 0.3333, 0.3333, 0.1086], ["Si", 0.5, 0.6667, 0.1086], ["Si", 0.5, 0.1667, 0.1086], ["Si", 0.6667, 0.5, 0.1086], ["Si", 0.8333, 0.8333, 0.1086], ["Si", 0.6667, 1.0, 0.1086], ["Si", 0.8333, 0.3333, 0.1086], ["Si", 0.0, 0.6667, 0.1086], ["Si", 0.0, 0.1667, 0.1086], ["C", 0.1667, 0.6667, 0.1222], ["C", 0.3333, 0.0, 0.1222], ["C", 0.1667, 0.1667, 0.1222], ["C", 0.3333, 0.5, 0.1222], ["C", 0.5, 0.8333, 0.1222], ["C", 0.5, 0.3333, 0.1222], ["C", 0.6667, 0.6667, 0.1222], ["C", 0.8333, 0.0, 0.1222], ["C", 0.6667, 0.1667, 0.1222], ["C", 0.8333, 0.5, 0.1222], ["C", 0.0, 0.8333, 0.1222], ["C", 0.0, 0.3333, 0.1222], ["Si", 0.1667, 0.6667, 0.1629], ["Si", 0.3333, 0.0, 0.1629], ["Si", 0.1667, 0.1667, 0.1629], ["Si", 0.3333, 0.5, 0.1629], ["Si", 0.5, 0.8333, 0.1629], ["Si", 0.5, 0.3333, 0.1629], ["Si", 0.6667, 0.6667, 0.1629], ["Si", 0.8333, 0.0, 0.1629], ["Si", 0.6667, 0.1667, 0.1629], ["Si", 0.8333, 0.5, 0.1629], ["Si", 0.0, 0.8333, 0.1629], ["Si", 0.0, 0.3333, 0.1629], ["C", 1.0, 0.5, 0.1763], ["C", 0.1667, 0.8333, 0.1763], ["C", 0.0, 0.0, 0.1763], ["C", 0.1667, 0.3333, 0.1763], ["C", 0.3333, 0.6667, 0.1763], ["C", 0.3333, 0.1667, 0.1763], ["C", 0.5, 0.5, 0.1763], ["C", 0.6667, 0.8333, 0.1763], ["C", 0.5, 1.0, 0.1763], ["C", 0.6667, 0.3333, 0.1763], ["C", 0.8333, 0.6667, 0.1763], ["C", 0.8333, 0.1667, 0.1763], ["Si", 1.0, 0.5, 0.2171], ["Si", 0.1667, 0.8333, 0.2171], ["Si", 0.0, 0.0, 0.2171], ["Si", 0.1667, 0.3333, 0.2171], ["Si", 0.3333, 0.6667, 0.2171], ["Si", 0.3333, 0.1667, 0.2171], ["Si", 0.5, 0.5, 0.2171], ["Si", 0.6667, 0.8333, 0.2171], ["Si", 0.5, 1.0, 0.2171], ["Si", 0.6667, 0.3333, 0.2171], ["Si", 0.8333, 0.6667, 0.2171], ["Si", 0.8333, 0.1667, 0.2171], ["C", 0.1667, 0.6667, 0.2307], ["C", 0.3333, 0.0, 0.2307], ["C", 0.1667, 0.1667, 0.2307], ["C", 0.3333, 0.5, 0.2307], ["C", 0.5, 0.8333, 0.2307], ["C", 0.5, 0.3333, 0.2307], ["C", 0.6667, 0.6667, 0.2307], ["C", 0.8333, 0.0, 0.2307], ["C", 0.6667, 0.1667, 0.2307], ["C", 0.8333, 0.5, 0.2307], ["C", 0.0, 0.8333, 0.2307], ["C", 0.0, 0.3333, 0.2307], ["H", 0.1667, 0.6667, 0.2538], ["H", 0.3333, 0.0, 0.2538], ["H", 0.1667, 0.1667, 0.2538], ["H", 0.3333, 0.5, 0.2538], ["H", 0.5, 0.8333, 0.2538], ["H", 0.5, 0.3333, 0.2538], ["H", 0.6667, 0.6667, 0.2538], ["H", 0.8333, 0.0, 0.2538], ["H", 0.6667, 0.1667, 0.2538], ["H", 0.8333, 0.5, 0.2538], ["H", 0.0, 0.8333, 0.2538], ["H", 0.0, 0.3333, 0.2538], ["O", 0.9573, 0.0081, 0.8083], ["O", 0.9831, 0.5061, 0.6251], ["Ta", 0.4992, 0.7244, 0.8287], ["O", 0.5088, 0.1184, 0.7873], ["O", 0.9667, 0.9464, 0.6828], ["Ta", 0.2301, 0.5408, 0.7476], ["Be", 0.1193, 0.867, 0.9338], ["O", 0.809, 0.8307, 0.9184], ["O", 0.6972, 0.8121, 0.8307], ["O", 0.4652, 0.1884, 0.7322], ["Ta", 0.6295, 0.1278, 0.9381], ["O", 0.9848, 0.6922, 0.6733], ["O", 0.9715, 0.4173, 0.8284], ["O", 0.3888, 0.0056, 0.8315], ["Ta", 0.8569, 0.52, 0.654], ["Ta", 0.8527, 0.0027, 0.9374], ["Be", 0.0639, 0.2785, 0.8986], ["Be", 0.4158, 0.9542, 0.8008], ["O", 0.8075, 0.1389, 0.9646], ["O", 0.3642, 0.1659, 0.6253], ["O", 0.1628, 0.3323, 0.6249], ["O", 0.5234, 0.5187, 0.9654], ["O", 0.029, 0.1691, 0.7641], ["O", 0.3242, 0.1771, 0.9653], ["O", 0.7016, 0.3476, 0.8147], ["O", 0.5406, 0.1754, 0.8655], ["Be", 0.139, 0.7046, 0.9008], ["O", 0.6756, 0.4802, 0.6718], ["Ta", 0.2998, 0.5431, 0.9318], ["O", 0.8786, 0.0903, 0.7183], ["O", 0.535, 0.393, 0.8523], ["O", 0.6884, 0.0975, 0.6736], ["Ta", 0.3218, 0.1268, 0.7037], ["O", 0.9984, 0.8249, 0.7698], ["Be", 0.846, 0.3477, 0.8881], ["O", 0.6469, 0.8467, 0.628], ["O", 0.2063, 0.6099, 0.9098], ["O", 0.6498, 0.2864, 0.9644], ["O", 0.475, 0.9912, 0.6273], ["O", 0.0215, 0.1417, 0.9171], ["O", 0.261, 0.5049, 0.6695], ["Be", 0.2929, 0.6515, 0.6577], ["O", 0.3563, 0.3118, 0.6809], ["Ta", 0.3387, 0.4291, 0.8017], ["Be", 0.0516, 0.163, 0.7964], ["Be", 0.5216, 0.8173, 0.7195], ["O", 0.1035, 0.6201, 0.7422], ["O", 0.7514, 0.112, 0.7726], ["O", 0.7213, 0.0386, 0.917], ["O", 0.0259, 0.2311, 0.6755], ["Ta", 0.6671, 0.6557, 0.9377], ["O", 0.6824, 0.5392, 0.9098], ["O", 0.6761, 0.3648, 0.626], ["Ta", 0.6016, 0.3654, 0.8875], ["Ta", 0.5673, 0.9029, 0.6593], ["O", 0.9588, 0.3015, 0.88], ["O", 0.3516, 0.5311, 0.8385], ["O", 0.3274, 0.6528, 0.9658], ["Be", 0.3029, 0.4733, 0.6384], ["O", 0.8704, 0.1769, 0.6262], ["O", 0.0301, 0.7147, 0.9199], ["O", 0.4722, 0.0235, 0.911], ["O", 0.5331, 0.9582, 0.7327], ["Be", 0.1516, 0.2569, 0.742], ["Ta", 0.514, 0.2297, 0.8254], ["Be", 0.8336, 0.423, 0.835], ["Ta", 0.243, 0.2008, 0.931], ["O", 0.794, 0.9099, 0.7681], ["O", 0.2083, 0.5413, 0.7891], ["O", 0.3243, 0.6316, 0.6251], ["O", 0.8284, 0.6585, 0.964], ["O", 0.1807, 0.8639, 0.6247], ["O", 0.1629, 0.1548, 0.7175], ["O", 0.2293, 0.3665, 0.9076], ["Ta", 0.4114, 0.9537, 0.8724], ["O", 0.5027, 0.9927, 0.9661], ["O", 0.5269, 0.8854, 0.8048], ["O", 0.3851, 0.2818, 0.8062], ["O", 0.4876, 0.1743, 0.6756], ["O", 0.4225, 0.2791, 0.9102], ["O", 0.7583, 0.2665, 0.7271], ["Be", 0.9886, 0.6498, 0.9508], ["O", 0.1765, 0.0151, 0.9198], ["O", 0.6897, 0.8322, 0.965], ["O", 0.3712, 0.8053, 0.669], ["O", 0.6054, 0.8277, 0.6914], ["Be", 0.9351, 0.277, 0.8464], ["O", 0.4983, 0.6136, 0.7938], ["Ta", 0.1461, 0.8089, 0.7536], ["O", 0.4938, 0.6424, 0.9197], ["Be", 0.8669, 0.0687, 0.7527], ["O", 0.9951, 0.0157, 0.9662], ["O", 0.2865, 0.3888, 0.7603], ["O", 0.1292, 0.3041, 0.8141], ["Be", 0.3278, 0.0028, 0.6391], ["O", 0.4542, 0.4649, 0.6274], ["O", 0.8009, 0.4312, 0.8671], ["Be", 0.9248, 0.9047, 0.7811], ["Ta", 0.5008, 0.3315, 0.6553], ["O", 0.2025, 0.3496, 0.9615], ["O", 0.4764, 0.8271, 0.8621], ["O", 0.4001, 0.6774, 0.733], ["Be", 0.0932, 0.4319, 0.8105], ["O", 0.8199, 0.1327, 0.8322], ["O", 0.2296, 0.9955, 0.6683], ["O", 0.0064, 0.9923, 0.6255], ["O", 0.1355, 0.8219, 0.965], ["Be", 0.0149, 0.2335, 0.6414], ["Ta", 0.7572, 0.9868, 0.8054], ["Be", 0.0078, 0.0875, 0.7], ["O", 0.1262, 0.3832, 0.7208], ["Be", 0.1655, 0.3763, 0.6882], ["O", 0.7205, 0.2928, 0.9106], ["Ta", 0.8421, 0.2219, 0.696], ["Ta", 0.0308, 0.8741, 0.6549], ["O", 0.9954, 0.5199, 0.9637], ["Ta", 0.5994, 0.1294, 0.7508], ["O", 0.2217, 0.8277, 0.8786], ["O", 0.284, 0.8584, 0.7807], ["O", 0.8631, 0.6857, 0.6269], ["O", 0.9007, 0.404, 0.6779], ["O", 0.2251, 0.9364, 0.7231]]}, "definitions": "The barrier for holes is the channel's valence edge less the insulator's, and that for electrons is the insulator's conduction edge less the channel's. By our own rule, the glass's valence edge passes over one filled level for every 20 anions, which in oxides usually puts it 0.2 to 0.7 eV under the highest, and with nitrogen can put it further. Its conduction edge passes over up to as many empty levels that are spread over fewer than ten atoms.", "run_times": ["r²SCAN and HSE06 on the channel's crystal (8 atoms): 8 s on 16 vCPUs (Intel Xeon).", "melt, quench and vibrations of the glass with PET-MAD, 6 runs (110 atoms): 1,181 to 3,179 s each on 4 vCPUs (AMD EPYC, Intel Xeon).", "r²SCAN relaxation of the glass in the DFT code, 6 runs (110 atoms): 138 to 606 s each on 16 vCPUs (AMD EPYC, Intel Xeon).", "levels of the glass in the DFT code, once with HSE06 and twice with dielectric-dependent PBE0, 6 runs (110 atoms): 315 to 373 s each on 16 vCPUs (AMD EPYC, Intel Xeon).", "melt and quench of the insulator on the channel with PET-MAD, 10 runs (290 atoms): 1,152 to 1,842 s each on 16 vCPUs (AMD EPYC, Intel Xeon).", "r²SCAN relaxation of the stack in the DFT code, 10 runs (386 atoms): 238 to 728 s each on 16 vCPUs (Intel Xeon)."]}